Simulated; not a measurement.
{"what": "the Cl 2p, Ti 2p, Hf 4f and O 1s XPS lines at a defect", "defect": "Cl in place of N", "place": "in the electrode's outer plane at interface 1", "stack": "amorphous HfO₂ between TiN(001) electrodes with 5.2 more O per nm²", "series": ["XPS lines: The electrode's outermost N site at interface 1, in a stack of amorphous HfO₂ between TiN(001) electrodes with 5.2 more O per nm², by what takes it"], "model": "The clean cell has 301 atoms and an area of 116 Å², with sides of 10.8 and 10.8 Å. It repeats the electrode and the oxide with no vacuum, so it's a shorted capacitor with two interfaces, whose outer planes of metal are 20.0 Å apart. The electrode is 5 atomic planes of rock-salt TiN(001). It has r²SCAN's lattice. The oxide has 6 O atoms beyond its formula for each interface. So thin a glass lies partly in layers along the electrodes. In r²SCAN this glass's bands lie about 0.3 eV higher in its middle than near its faces, which a charged defect feels. The learned potential PET-MAD melted the oxide and cooled it over 19 ps to its bulk's density, with springs that kept the electrode whole and the layers from mixing. r²SCAN took the lowest of 3 such stacks, tried 14 local disturbances on it (none of the last round lowered it by over 0.06 eV), and relaxed its atoms and period. It is one model, and a real interface has many structures. A barrier comes from a straight line through the oxide's inner potentials, extended towards the metal, though in a glass they can bend. ", "method": "XPS binding energies by ΔSCF in VASP 6.6.1, with plane waves to 420 eV and PAW potentials, in the meta-GGA r²SCAN, the meta-GGA LAK and the GGA PBEsol, each self-consistent. A binding energy is the total energy with one core electron taken from one atom, less the ground state's, with the atoms held. The valence electrons relax about the hole. The hole is spherical and has no spin, and the other core electrons are frozen, so there are no multiplets, spin–orbit splittings, satellites or widths. The structures were relaxed beforehand in our DFT code's r²SCAN. The runs have the one k-point (¼, ¼, 0), 0.2 eV of Gaussian smearing and no spin. The electron goes to the Fermi level, so the cell stays neutral. The hole's periodic images are removed by this study's own model of a Gaussian charge between grounded plates, with the oxide's calculated optical permittivity. The metal's electrons screen the hole, partly on its own atom, whose gain is counted in the bands within about 1 eV of the Fermi level. Holes are made only in the metal and within about 5.5 Å of it, since in so small a cell a further one and its images can pull the oxide's conduction band down to the Fermi level. The defect has the lowest form that a search found near its site, from starts that were built by rule or proposed by learned potentials. It's named as it was built, and its bonds show what it became. Only a few of the added and near atoms have a hole. Most near ones were picked for a bond to an added atom or for the largest change of their potential in our DFT code, so they aren't typical. The Fermi level sets its charge. Its own images are removed by that model too, with the static permittivity and a charge that is fitted to the far atoms' levels. The PAW files are Cl_GW, Hf_sv_GW, N, O and Ti_sv. Where mixing didn't settle, a run went on by direct minimisation, and any error from FEXCP is that first try's.", "known_errors": "Against measurements, this study's HSE06 values (r²SCAN's at metals) were off on average by 0.32 eV (28.4%) in 55 shifts of atoms at interfaces or defects (with the right sign in 50 of the 51 of 0.3 eV or more), 0.33 eV (12.1%) in 16 shifts between layers (with the right sign in 16 of the 16 of 0.3 eV or more) and 0.42 eV (42% of a typical shift of 1 eV) in 38 lines counted from another element's or from a metal's Fermi level. Our marks are 25% with nine right signs in ten for each of the first two groups, and 0.5 eV for the third. By those, the first misses. Without GeO₂'s values, whose miss led us to change Ge's PAW file, the first group was 0.29 eV (26.6%) off, and the first misses. 49 more measured values have no calculated one. A measured peak's assignment to a bonding is itself often inferred, and some were measured on another shell, as Ga's and Ge's 3d. Of the shifts in the first two groups, O's 12 were 0.50 eV (32.1%) off. As a test of the frozen core, HSE06's shifts between gas molecules were set against all-electron ΔSCF in PySCF: Cl 2p was, on average over 2 shifts, 0.04 eV (4%) too large; Ti 2p was, in one shift, 0.29 eV (7%) too large; Hf 4f was, on average over 3 shifts, 0.29 eV (21%) too large; O 1s was, on average over 15 shifts, 0.02 eV (1%) off. The oxide's binding energies include this model's interface dipole, and are probably too high: against 18 measurements, such stacks' barriers for electrons in our DFT code's HSE06 were 0.8 eV off on average (25%) with oxidised interfaces and 1.3 eV (42%) with stoichiometric ones, mostly too low. In r²SCAN, in two stacks on Ru, a 4 × 4 mesh of k-points lowered the metal's line by 0.12 to 0.13 eV, which can be most of a metal atom's shift, and six of the oxide's by up to 0.06 eV (6% of a shift of 1 eV). In four stacks, twice the area moved eight of the oxide's lines by −0.07 to +0.12 eV. It raised most those whose hole draws part of an electron into the oxide, as happens where the barrier is low. ", "notes": ["With the defect, Ti126 lies 2.7 Å from its own site in the clean stack; 12 bonds beyond the defect's own atoms have formed or broken, so the changes include a rearrangement of the stack.", "In r²SCAN this glass's bands lie about 0.3 eV higher in its middle than near its faces, which a charged defect feels. ", "A hole within 3.5 Å of the metal can take much of an electron from it. Its value is then that of this well-screened state, which lies up to about 1 eV under the poorly screened one, may hold only part of the line's intensity, and doesn't count in a mean line. That is so in r²SCAN, LAK and PBEsol for Ti126 with the defect."], "conventions": "A shift is positive where the binding energy is higher, and counts from a layer's mean line in the clean stack: Ti 2p from that of the electrode and Hf 4f and O 1s from that of the amorphous HfO₂. A mean line is that of the layer's regular inner atoms, with their mean initial state and the mean screening of up to three of them. In the oxide they are those 3 to 5.5 Å from the metal, which screens them more than it would a thick film, and so unevenly that this zero is uncertain by a few tenths of an eV. A shift's initial-state part is that of the core's Kohn–Sham level in the ground state, and its final-state part is the rest, which comes from how the hole is screened. Each binding energy is calculated as a difference from the same line in a gas, and put on an absolute scale by the measured Cl 2p₃/₂ at 207.22 eV in HCl (as given in Jolly, Lawrence Berkeley Laboratory report LBL-2565, 1974, on an old scale that is probably about 0.2 eV low), Ti 2p₃/₂ at 465.4 eV in TiCl₄ (as given in Kahk, Faraday Discuss., 236, 364, 2022) and O 1s at 539.9 eV in H₂O (as given in Huang, J. Chem. Theory Comput., 20, 7990, 2024). A shift uses no measured value. Bader charges are our DFT code's, in r²SCAN, without the hole. Atoms keep their numbers in the clean stack. A depth counts from the plane that divides two layers, which an interface's own atoms can lie on either side of. Added atoms follow the last. A change is an atom's binding energy with the defect, less its own in the clean stack. Places in Å count from the defect's centre, with z across the layers.", "mean_lines_of_the_clean_stack": [{"line": "Ti 2p", "layer": "electrode", "inner_atoms": 13, "of_which_a_hole_counts_in_the_mean": 1, "shift_eV": "the zero", "Ti 2p₃/₂ binding energy from the Fermi level, eV": {"r²SCAN": 455.06, "LAK": 454.93, "PBEsol": 455.51}, "standard_deviation_of_their_initial_state_shifts_in_PBEsol_eV": 0.03}, {"line": "Hf 4f", "layer": "amorphous HfO₂", "inner_atoms": 15, "of_which_a_hole_counts_in_the_mean": 3, "shift_eV": "the zero", "Hf 4f binding energy from the Fermi level, less that of gaseous HfF₄ from the vacuum, eV": {"r²SCAN": -8.79, "LAK": -8.65, "PBEsol": -8.79}, "standard_deviation_of_their_initial_state_shifts_in_PBEsol_eV": 0.24, "part of the line that is screening by the other layers, in the continuum model, eV": -0.33}, {"line": "O 1s", "layer": "amorphous HfO₂", "inner_atoms": 31, "of_which_a_hole_counts_in_the_mean": 3, "shift_eV": "the zero", "O 1s binding energy from the Fermi level, eV": {"r²SCAN": 530.04, "LAK": 530.01, "PBEsol": 530.18}, "standard_deviation_of_their_initial_state_shifts_in_PBEsol_eV": 0.27, "part of the line that is screening by the other layers, in the continuum model, eV": -0.31}], "the_same_atoms_in_the_clean_stack": [{"atom": "Ti126", "place": "in the electrode's outer plane at interface 1", "bonds_angstrom": {"O265": 1.808, "N106": 2.102, "N122": 2.129, "N115": 2.132, "N114": 2.19, "N92": 2.398}, "bader_charge": 2.06, "Ti 2p shift, eV": {"r²SCAN": 1.01, "LAK": 1.06, "PBEsol": 0.86}, "parts_of_PBEsol's_shift_eV": {"initial_state": 0.57, "final_state": 0.29}, "Ti 2p₃/₂ binding energy from the Fermi level, eV": {"r²SCAN": 456.07, "LAK": 455.99, "PBEsol": 456.36}}, {"atom": "Hf262", "place": "2.7 Å into the amorphous HfO₂ from the electrode's outer plane at interface 1", "bonds_angstrom": {"O282": 2.065, "O293": 2.089, "O295": 2.106, "O188": 2.116, "O233": 2.21, "O265": 2.266, "O252": 2.457, "N114": 2.821}, "bader_charge": 2.72, "Hf 4f shift, eV": {"r²SCAN": 0.28, "LAK": 0.31, "PBEsol": 0.25}, "parts_of_PBEsol's_shift_eV": {"initial_state": 0.43, "final_state": -0.18}, "Hf 4f binding energy from the Fermi level, less that of gaseous HfF₄ from the vacuum, eV": {"r²SCAN": -8.5, "LAK": -8.33, "PBEsol": -8.54}, "its_gain_of_electrons_with_the_hole_in_r²SCAN": 0.15}, {"atom": "O188", "place": "2.0 Å into the amorphous HfO₂ from the electrode's outer plane at interface 1", "bonds_angstrom": {"Ti125": 1.807, "Hf262": 2.116, "Hf199": 2.416}, "bond_angles_degrees": [90, 113, 130], "bader_charge": -1.2, "O 1s shift, eV": {"r²SCAN": -0.34, "LAK": -0.33, "PBEsol": -0.35}, "parts_of_PBEsol's_shift_eV": {"initial_state": 0.38, "final_state": -0.73}, "O 1s binding energy from the Fermi level, eV": {"r²SCAN": 529.7, "LAK": 529.68, "PBEsol": 529.83}, "its_gain_of_electrons_with_the_hole_in_r²SCAN": 0.0}], "with_the_defect": [{"place": "in the electrode's outer plane at interface 1", "new_bonds_angstrom": {"Ti96–Cl302": 2.51, "Ti118–Cl302": 2.55, "Ti119–Cl302": 2.4, "Ti125–Cl302": 2.4, "Ti126–O213": 1.89, "Ti126–O220": 2.22, "Ti126–O275": 1.99, "Ti126–O295": 1.96, "N127–Hf164": 2.53, "Hf164–O287": 1.99, "Hf262–Cl302": 2.9}, "broken_bonds_angstrom": {"N92–Ti126": 4.8, "N106–Ti126": 3.69, "N122–Ti126": 4.77, "Hf164–O213": 3.06, "Hf164–O233": 3.55, "Hf262–O295": 2.89}, "atoms_with_a_hole": [{"atom": "Cl302", "which": "added", "place": "in the electrode's outer plane at interface 1", "bonds_angstrom": {"Ti125": 2.398, "Ti119": 2.405, "Ti96": 2.508, "Ti118": 2.55, "Hf262": 2.902}, "bader_charge": -0.75, "Cl 2p₃/₂ binding energy from the Fermi level, eV": {"r²SCAN": 200.12, "LAK": 200.26, "PBEsol": 200.03}}, {"atom": "Ti126", "which": "3.4 Å from the defect's centre", "place": "2.1 Å into the amorphous HfO₂ from the electrode's outer plane at interface 1", "bonds_angstrom": {"O265": 1.804, "O213": 1.892, "O295": 1.96, "O275": 1.988, "O220": 2.221, "N115": 2.295}, "bader_charge": 2.26, "Ti 2p shift, eV": {"r²SCAN": 1.72, "LAK": 1.76, "PBEsol": 1.51}, "parts_of_PBEsol's_shift_eV": {"initial_state": 1.15, "final_state": 0.36}, "Ti 2p₃/₂ binding energy from the Fermi level, eV": {"r²SCAN": 456.78, "LAK": 456.69, "PBEsol": 457.01}, "its_gain_of_electrons_with_the_hole_in_r²SCAN": 1.0, "change_eV": {"r²SCAN": 0.71, "LAK": 0.7, "PBEsol": 0.65}, "parts_of_PBEsol's_change_eV": {"initial_state": 0.58, "final_state": 0.07}}, {"atom": "Hf262", "which": "bonded to the added Cl", "place": "3.0 Å into the amorphous HfO₂ from the electrode's outer plane at interface 1", "bonds_angstrom": {"O233": 1.991, "O282": 2.056, "O252": 2.121, "O293": 2.153, "O188": 2.199, "O265": 2.239, "Cl302": 2.902}, "bader_charge": 2.69, "Hf 4f shift, eV": {"r²SCAN": 0.34, "LAK": 0.37, "PBEsol": 0.3}, "parts_of_PBEsol's_shift_eV": {"initial_state": 0.47, "final_state": -0.17}, "Hf 4f binding energy from the Fermi level, less that of gaseous HfF₄ from the vacuum, eV": {"r²SCAN": -8.44, "LAK": -8.28, "PBEsol": -8.49}, "its_gain_of_electrons_with_the_hole_in_r²SCAN": 0.31, "change_eV": {"r²SCAN": 0.06, "LAK": 0.06, "PBEsol": 0.05}, "parts_of_PBEsol's_change_eV": {"initial_state": 0.04, "final_state": 0.01}}, {"atom": "O188", "which": "2.8 Å from the defect's centre", "place": "2.1 Å into the amorphous HfO₂ from the electrode's outer plane at interface 1", "bonds_angstrom": {"Ti125": 1.869, "Hf199": 2.182, "Hf262": 2.199}, "bond_angles_degrees": [92, 118, 137], "bader_charge": -1.26, "O 1s shift, eV": {"r²SCAN": 0.17, "LAK": 0.2, "PBEsol": 0.13}, "parts_of_PBEsol's_shift_eV": {"initial_state": 0.67, "final_state": -0.54}, "O 1s binding energy from the Fermi level, eV": {"r²SCAN": 530.21, "LAK": 530.21, "PBEsol": 530.31}, "its_gain_of_electrons_with_the_hole_in_r²SCAN": 0.0, "change_eV": {"r²SCAN": 0.51, "LAK": 0.54, "PBEsol": 0.47}, "parts_of_PBEsol's_change_eV": {"initial_state": 0.29, "final_state": 0.18}}], "near_atoms_angstrom": {"Cl302": [0.0, 0.0, 0.0], "Ti125": [0.52, -2.34, 0.14], "Ti119": [-0.28, 2.37, -0.27], "Ti96": [0.17, 0.03, -2.5], "Ti118": [2.49, 0.54, -0.09], "O265": [-1.5, -0.08, 2.34], "O188": [0.15, -2.05, 1.95], "O295": [-0.5, 2.26, 1.65], "Hf262": [0.69, -0.1, 2.82], "N115": [-2.32, 1.82, -0.29], "N122": [-1.43, -2.59, -0.32], "O282": [2.37, 0.55, 1.84], "N92": [-1.86, -0.36, -2.43], "N113": [2.65, -1.59, -0.26], "N91": [0.61, -2.01, -2.28], "N85": [-0.22, 2.13, -2.33], "N108": [1.87, 2.54, -0.31], "Ti126": [-2.27, 1.51, 1.98]}, "PBEsol's initial-state changes of the near atoms' lines, with no hole, eV": {"Ti125 2p": 0.11, "Ti119 2p": -0.12, "Ti96 2p": -0.16, "Ti118 2p": -0.05, "O265 1s": 0.19, "O188 1s": 0.29, "O295 1s": 0.36, "Hf262 4f": 0.04, "N115 1s": -0.04, "N122 1s": -0.27, "O282 1s": 0.12, "N92 1s": -0.22, "N113 1s": 0.07, "N91 1s": 0.09, "N85 1s": 0.17, "N108 1s": 0.04}}], "agreement_of_the_functionals_on_the_changes": {"margin": 0.1, "all methods": {"on_each_atom's_sign": {"agree": 2, "disagree": 0, "too_close_to_tell": 1}, "on_each_pair's_order": {"agree": 3, "disagree": 0}}, "LAK against r²SCAN": {"on_each_atom's_sign": {"agree": 2, "disagree": 0, "too_close_to_tell": 1}, "on_each_pair's_order": {"agree": 3, "disagree": 0}, "mean_difference": 0.00667, "mean_absolute_difference_as_percent_of_the_mean_size": 3.1, "mean_absolute_difference_in_changes_between_atoms_as_percent_of_their_mean_size": 6.2}, "PBEsol against r²SCAN": {"on_each_atom's_sign": {"agree": 2, "disagree": 0, "too_close_to_tell": 1}, "on_each_pair's_order": {"agree": 3, "disagree": 0}, "mean_difference": -0.0367, "mean_absolute_difference_as_percent_of_the_mean_size": 8.6, "mean_absolute_difference_in_changes_between_atoms_as_percent_of_their_mean_size": 7.7}}, "median minutes for one hole on 32 CPUs, with each functional starting from the last one's orbitals": {"PBEsol": 14.5, "r²SCAN": 11.6, "LAK": 11.7}, "run_times": ["single points of the ground state in VASP, in PBEsol, then r²SCAN, then LAK, 2 runs (301 atoms): 2,248 to 3,814 s each on 32 vCPUs (AMD EPYC).", "single points with a core hole in VASP, in PBEsol, then r²SCAN, then LAK, 14 runs (301 atoms): 1,334 to 4,005 s each on 32 vCPUs (AMD EPYC, Intel Xeon)."]}